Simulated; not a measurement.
{"formula": "WFeRu2", "space_group": "P4/mmm", "property": "magnetocrystalline anisotropy and orbital moments", "method": {"name": "r²SCAN with spin–orbit coupling, in the projected form, by second variation, summed by tetrahedra", "program": "dft", "known_error": "On 20 ferromagnetic metals in our tests, given their measured structures and orders, it had the measured easy direction for 16 and the anisotropy constant within a factor of two for 10, but another order can reverse its sign. r²SCAN has no unique form for spins that can tilt. On 60 random magnets with small cells, in the DFT code but with smearing, older PAW data and coarser k-meshes, the spin–orbit part in its multicollinear form, which we trust less, differed from the projected form's by a median of 21%, and had the other sign for 6. In the projected form, second variation came within 10% of self-consistent runs for 56 of the 58 of those that had both."}, "notes": ["With so heavy an element, second variation can be a third off a self-consistent result.", "The anisotropy is for 0 K, and includes the dipolar energy. We haven't tested the orbital moments against measurements.", "The remaining notes are on the crystal's structure and ground state.", "r²SCAN puts the magnetic metals Cr, Fe and Co too low in energy beside many of their compounds, so one that has been made can seem unstable, most of all where that element is among its competing phases.", "r²SCAN can give a metal moments that are too large, or that the real one lacks, and can choose the wrong order."], "caution": "The crystal's structure or ground state is in some doubt; see the notes after the results.", "values": {"anisotropy_constant_MJ_per_m3": -0.34, "anisotropy_energy_meV_per_magnetic_atom": -0.12, "easy_plane_at_right_angles_to": "c", "direction_is_clear_of_the_k_point_error": true, "orbital_moments_μB": {"spins along c": {"Fe": 0.066}, "spins along a": {"Fe": 0.059}}}, "structure": {"cell": {"a": 3.921, "c": 3.563}, "sites": [["W", "1a", 0, 0, 0], ["Fe", "1c", 0.5, 0.5, 0], ["Ru", "2e", 0, 0.5, 0.5]], "relaxed_in": "r²SCAN", "starting_structure": "a calculated one from the Alexandria database"}, "ground_state": {"method": "r²SCAN", "program": "dft", "energy_above_hull_meV_per_atom": 104, "magnetic_order": "antiferromagnetic"}, "notes_on_the_results": {"notes": ["In the calculated order, spins are parallel out to 3.56 Å, and opposed in all of the Fe–Fe pairs at 3.92 Å and in all at 5.30 Å. The real crystal's pattern can be another.", "Spin–orbit coupling is added to the collinear state by second variation. In r²SCAN the spin moments within atomic spheres are Fe ±2.66 μB.", "The spins lie in the plane at right angles to c. Along c they cost 0.117 meV per magnetic atom more, so K = −0.343 MJ/m³, to within about 0.040 from the k-points and how they are summed.", "In meV per magnetic atom, the energy along a less that along c is made of −0.173 from spin–orbit coupling in second variation with smearing, +0.026 from removing the smearing and +0.030 from the dipolar fields between the atoms (without a sample's shape). Half the change in each element's spin–orbit energy is W −0.125, Fe +0.016, Ru −0.106. That splits what two elements cause together equally between them, and would add up to the first part if second order were exact.", "Orbital moments are means over a site's atoms, projected on orthogonalised (Löwdin) atomic orbitals, in second variation, and positive where parallel to the atom's spin.", "The dipolar part is summed over the spin density of the run without spin–orbit coupling. It leaves out each atom's field on itself, taking an atom to be all the points that lie nearest to it. With touching spheres as the atoms, it would be +0.031 meV per magnetic atom, in place of +0.030.", "In its projected form, r²SCAN sees the spin density only along the direction that is being tested, so a tilt of the spins away from that direction has no exchange field.", "The finest k-mesh has 11,664 points. The directions' energies are summed on it by tetrahedra, which have no smearing but converge more slowly with the k-mesh. The density, the spin and orbital moments and the elements' shares have a Gaussian smearing of 0.1 eV. The PAW data and the cutoff, of 561 eV, are the defaults of the DFT code.", "The remaining notes are on the crystal's structure and ground state.", "Against the structure on which the magnetic orders were first compared, the lowest one's relaxation strains the crystal by up to 3.5%."]}, "run_times": {"this_property": ["r²SCAN single point (8 atoms, 432 k-points, spin-polarised): 19 s on 4 vCPUs (Intel Xeon).", "NumPy and SciPy, dipolar sum over the spin density: 4 s on 4 vCPUs (Intel Xeon).", "r²SCAN single point with force-theorem magnetic anisotropy, continued from the converged state, 2 runs (8 atoms, 432 k-points, spin-polarised): 2.4 min (3,456-point k-mesh for the non-self-consistent bands) and 4.9 min (11,664-point k-mesh for the non-self-consistent bands) on 4 vCPUs (Intel Xeon).", "Together these used 31 vCPU-minutes."]}}